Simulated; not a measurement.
{"formula": "K4ICl3", "space_group": "Cmmm", "property": "orbital make-up of the electronic states", "method": {"name": "r²SCAN+rVV10, with Löwdin's projections of the states", "program": "our DFT code", "known_error": "In our tests on 61 crystals, our DFT code and VASP agreed within 0.05 eV on a centre and 1 point on a share nine times in ten, but another choice of orbitals often changes a share by 10 to 60% of itself, and typically moves a centre by 0.1 eV, or by 0.3 for an early metal's d and 0.7 for a metal's p."}, "notes": ["Our DFT code projects the states on free atoms' orbitals, made orthogonal by Löwdin's method, and our own script averages over energy, so counts and shares are approximate.", "A shell's centre is the mean energy of the middle 80% of its filled states, over all its element's atoms, and its marks are the means around their 10% and 90% points. Its count includes its share of the bonds, so a formally empty shell has one too.", "Energies are from the valence-band top, and states are counted down to −17 eV. A shell may have gaps between its marks, so its centre is a mean and needn't be a level. Weight in a distant band can pull a mark far out, and the centre too.", "The shares of the highest filled and the lowest empty state are means over any states that are degenerate with them. Those within 0.3 eV can differ, since a flatter band nearby can outweigh that state.", "These states are calculated without spin–orbit coupling, which would split I 5p.", "The remaining notes are on the crystal's structure and ground state.", "The gap of a halide in r²SCAN+rVV10 is typically 25 to 35% too narrow, by our tests.", "With spin–orbit coupling a gap in r²SCAN+rVV10 is usually too narrow, so it needn't be nearer the real one than the gap without."], "caution": "Some of these results are doubtful; see the notes after them.", "values": {"filled_shells": {"K 3p": {"electrons_per_atom": 6.0, "centre_eV": -12.01, "lower_mark_eV": -12.2, "upper_mark_eV": -11.9}, "I 5p": {"electrons_per_atom": 5.7, "centre_eV": -0.55, "lower_mark_eV": -1.2, "upper_mark_eV": -0.2}, "Cl 3p": {"electrons_per_atom": 5.8, "centre_eV": -1.46, "lower_mark_eV": -1.9, "upper_mark_eV": -1.1}}, "shares_within_0.3_eV_of_the_valence_band_top_percent": {"I 5p": 95, "Cl 3p": 3, "the rest": 2}, "shares_within_0.3_eV_of_the_conduction_band_bottom_percent": {"Cl 3p": 1, "I 5p": 1, "the rest": 98}, "shares_of_the_highest_filled_state_percent": {"I 5p": 96, "Cl 3p": 3, "the rest": 1}, "shares_of_the_lowest_empty_state_percent": {"the rest": 100}}, "structure": {"cell": {"a": 9.117, "b": 12.893, "c": 4.556}, "sites": [["K", "4g", 0.2294, 0, 0], ["K", "4j", 0, 0.2402, 0.5], ["I", "2c", 0.5, 0, 0.5], ["Cl", "2d", 0, 0, 0.5], ["Cl", "4e", 0.25, 0.25, 0]], "relaxed_in": "r²SCAN+rVV10", "starting_structure": "a calculated one from the Alexandria database"}, "ground_state": {"method": "r²SCAN+rVV10", "program": "our DFT code", "energy_above_hull_meV_per_atom": 26, "magnetic_order": "none"}, "notes_on_the_results": {"notes": ["The highest energy at which K 3p holds most of the states is −11.80 eV, and the next band begins 1.20 eV above that.", "The rest of the states lies in shells that aren't named, such as most elements' outer s, or in no orbital, as between the atoms. At the conduction-band bottom it is so large that the named shells are a poor description. Most metals' empty p shells aren't projected on, so their neighbours' counts and shares take in part of that weight."]}, "run_times": {"this_property": ["Our DFT code, r²SCAN+rVV10 single point with density of states (8 atoms, 96 k-points, 768-point k-mesh for the density of states): 22 s on 16 vCPUs (Intel Xeon)."]}}